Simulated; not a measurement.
{"formula": "Ni", "space_group": "Fm-3m", "property": "sound speeds, the Debye temperature, and rough estimates of the thermal conductivity", "method": {"name": "Christoffel's equation for sound, starting from the crystal as relaxed in r²SCAN+D4", "program": "dft", "run_in": "r²SCAN+D4", "by_quantity": ["Debye temperature, longitudinal speed of sound, transverse speed of sound: r²SCAN+D4, from the elastic constants"], "in_general": "The elastic constants, from strained cells in the ground state's own method, give the speeds and the Debye temperature. Cahill's model gives the conductivity of a glass, and Slack's formula a rough one for the crystal, with no scattering calculated and the anharmonicity guessed from Poisson's ratio. In our test on 51 measured crystals, with r²SCAN's elastic constants, Slack's was typically off by a factor of 2.6, either way. The ground state's own program gives the stresses. Our own scripts fit the elastic constants to them, and apply the published formulas."}, "values": {"longitudinal_sound_speed_of_a_polycrystal_in_km/s": 6.33, "shear_sound_speed_of_a_polycrystal_in_km/s": 3.45, "Debye_mean_of_the_sound_speeds_in_km/s": 3.81, "highest_sound_speed_in_any_direction_in_km/s": 6.77, "lowest_sound_speed_in_any_direction_in_km/s": 2.74, "acoustic_impedance_of_a_polycrystal_in_MRayl": 59.2, "Debye_temperature_from_the_elastic_constants_in_K": 519, "least_lattice_thermal_conductivity_at_300_K_by_Cahill's_model_in_W/(m_K)": 1.27, "lattice_thermal_conductivity_at_300_K_by_Slack's_formula_in_W/(m_K)": null}, "structure": {"cell": {"a": 3.468}, "sites": [["Ni", "4a", 0, 0, 0]], "relaxed_in": "r²SCAN+D4", "starting_structure": "a measured one from the Crystallography Open Database"}, "notes_on_the_results": {"notes": ["Sound, from the elastic constants by the DFT code's r²SCAN+D4: in a polycrystal 6.33 km/s lengthwise and 3.45 in shear, from a bulk modulus of 226 GPa, a shear modulus of 112 GPa and a density of 9.35 g/cm³. Its acoustic impedance is 59.2 MRayl.", "The three waves' speeds in km/s are 5.84, 4.03 and 4.03 along a. Over all directions they range from 2.74 to 6.77.", "Debye temperature: 519 K, from a mean speed of 3.81 km/s, which is over the single crystal's directions and weights the slowest waves most.", "Cahill's model gives 1.27 W/(m K) at 300 K for the conductivity that its lattice would have as a glass, which is roughly the least that it could have.", "In r²SCAN+D4 it is a metal, whose electrons carry and scatter heat, so Slack's estimate is left out.", "A scan of these strained cells with the program dftd4 found no sharp step in D4."]}, "run_times": {"this_calculation": ["r²SCAN+D4 relaxation in a fixed cell for the elastic constants, 2 runs (1 atom, 33×33×33 k-mesh, spin-polarised, 1 step): 22 to 26 s each on 16 vCPUs (AMD EPYC).", "r²SCAN+D4 relaxation in a fixed cell for the elastic constants (1 atom, 33×33×33 k-mesh, spin-polarised, 1 step): 14 s on 4 vCPUs (AMD EPYC).", "dftd4, D4 dispersion coefficients under strain (1 atom): 2 s on 4 vCPUs (AMD EPYC).", "Together these used 14 vCPU-minutes."]}}